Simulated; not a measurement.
{"formula": "NaNbO3", "space_group": "Pmn2_1", "property": "band gap", "method": {"name": "HSE06, without phonons or spin–orbit coupling, but for the values that name the coupling", "program": "dft", "known_error": "In our tests on 25 oxides of early transition metals to which it gave 2 to 4 eV, HSE06 missed the measured gap, mostly an edge of absorption, by 0.4 eV on average, and was usually too wide."}, "values": {"band_gap_eV": 3.77, "gap_type": "direct", "valence_top_at": "Γ", "conduction_bottom_at": "Γ", "least_direct_gap_eV": 3.77, "band_gap_with_spin_orbit_eV": 3.76}, "measured": ["Measured on NaNbO3 (orthorhombic perovskite, Pbcm): band gap 3.45 eV.", "Measured on NaNbO3 (perovskite, Pbcm): band gap 3.3 eV.", "Measured on NaNbO3 (Pbcm): band gap 3.48 eV.", "Measured on NaNbO3 (Pbcm): smallest direct gap 4.45 eV (295 K, spectroscopic ellipsometry)."], "structure": {"cell": {"a": 7.755, "b": 5.549, "c": 5.504}, "sites": [["Na", "2a", 0, 0.2131, 0], ["Na", "2a", 0, 0.7334, 0.4925], ["Nb", "4b", 0.2462, 0.7443, 0.0042], ["O", "2a", 0, 0.2628, 0.5398], ["O", "2a", 0, 0.7667, 0.9089], ["O", "4b", 0.2154, 0.959, 0.2661], ["O", "4b", 0.2165, 0.457, 0.1826]], "relaxed_in": "r²SCAN", "starting_structure": "a calculated one from the Materials Project"}, "ground_state": {"method": "r²SCAN", "program": "dft", "energy_above_hull_meV_per_atom": 0, "band_gap_eV": 2.83, "magnetic_order": "none"}, "notes_on_the_results": {"notes": ["The gap with spin–orbit coupling is HSE06's, less the 0.01 eV that the coupling takes from the gap in r²SCAN on this structure."]}, "run_times": {"this_property": ["HSE06 single point (20 atoms, 32 k-points): 21 s on 16 vCPUs (AMD EPYC).", "r²SCAN+SOC single point with band energies (20 atoms, 36 k-points, with a search for the band edges over many further k-points): 45 s on 16 vCPUs (AMD EPYC).", "Together these used 18 vCPU-minutes.", "Of these, the runs added for a study of the band edges with spin–orbit coupling (methods run: r²SCAN+SOC) used 12 vCPU-minutes.", "A calculation may also rest on runs that weren't added for it."]}}